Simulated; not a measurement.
{"material": "amorphous La₀.₇Al₀.₃O₀.₉₁N₀.₃₉ on monolayer MoTe₂", "family": "amorphous insulators on monolayer channels", "design": {"channel": "MoTe2", "host": "La", "guest": "Al", "share": 0.3, "nitrogen": 0.3}, "what": "one periodic stack of amorphous La₀.₇Al₀.₃O₀.₉₁N₀.₃₉ and monolayer MoTe₂, with two interfaces", "formula": "Al18La42Mo12H8N24O58Te24", "method": "A stack is periodic, with one perfect trigonal prismatic sheet of 12 formula units between the two faces of a film of the insulator. The film was melted and quenched alone by the learned potential PET-MAD, with every mass set to 25 u, and four hydrogens on each face, which extra anions balance (two H₂O in an oxide). Restraints kept it within 21 Å, the anions apart, and each hydrogen on an anion near its face. That potential, with D3's dispersion, laid the sheet on the film and set the stack's height. Then r²SCAN+rVV10 relaxed its atoms for up to about eight steps at Γ, and r²SCAN at one other k-point lined up the sheet and the film's middle by the potentials at their atoms. The insulator's edges are medians over 6 cells of the glass alone, which PET-MAD quenched and r²SCAN relaxed. They are from PBE0 with 1/ε∞ of exact exchange, in one snapshot of PET-MAD's zero-point and 300 K vibrations. The sheet is cut from the 2H crystal, as r²SCAN+rVV10 relaxes that. Its edges are the free sheet's in HSE06, each moved as spin–orbit coupling moves r²SCAN's. The code is our DFT code, but for the crystal, the spin–orbit shifts and the glass's ε∞, which are VASP's.", "check_against_measurements": {"summary": "This method failed its check, against 20 barriers for holes by photoemission on MoS₂ and WS₂ of one or more layers. A change of insulator was 1.31 eV off (root mean square), where 0.5 was allowed and predicting no change gives 1.28. The values were 1.0 eV off, and the worst, one each of TiO₂ and ZnO, 2.5 eV. Three changes of channel on silica were 0.95 eV off, against 0.57. Six conduction edges by internal photoemission were from 0.4 eV too low to 1.4 eV too high. These figures are from before hydrogen was tethered to the anions in the melt. The channel's gap, which the barrier for electrons subtracts, is unchecked, as are the density, the permittivity and the bonds.", "properties": {}}, "caveats": ["The barriers rest on the dipoles of the film's faces, which the potential and the assumed amount of hydrogen set, and the standard errors leave that out. The potential feels no long-range field, and nothing keeps a film unpolarised. So a stack's barriers are for the film's middle, between faces whose own can differ by 2 eV. An insulator that is grown on a sheet may meet it quite differently, and its screening of the sheet's gap isn't included.", "A stack has a gap if r²SCAN gives it over 0.3 eV at its one k-point. The others are averaged in, and the mean is unsound if they are the majority.", "By our own rule, a cell is partly crystallised if its cations' strongest Bragg peak is over half a perfect crystal's. Glassy ones have 0.15 to 0.4 of it, and some lie between.", "The hybrid's gaps of these glasses can miss those of real films by about 2 eV either way. Silica's is 9.9 eV against a measured 8.9 (Afanas'ev and Stesmans, 2000).", "The quick quench leaves defects in some films, such as molecules of water, or silicon with under four anions."], "this_stack": {"electron_barrier_ev": null, "hole_barrier_ev": null, "r2scan_gap_at_one_k_point_ev": 0.181}, "mean_of_all_stacks": {"electron_barrier_ev": null, "hole_barrier_ev": null, "percent_with_a_gap": 25.0}, "partly_crystallised": false, "strongest_bragg_peak_of_the_cations": 0.178, "closest_pair_across_without_hydrogen": {"atoms": "Te–N", "angstrom": 3.09}, "hydrogens_on_no_anion": 0, "oxygens_with_two_or_more_hydrogens": 0, "quench_ps": 14.1, "structure_from_learned_potential": {"lattice_angstrom": [[12.271, 0.0, 0.0], [-6.135, 10.627, 0.0], [0.0, 0.0, 26.123]], "sites_fractional": [["Mo", 0.2042, 0.7091, 0.0644], ["Te", 0.8691, 0.3756, 0.9932], ["Te", 0.8695, 0.3741, 0.1332], ["Mo", 0.3677, 0.0401, 0.0638], ["Te", 0.036, 0.705, 0.9959], ["Te", 0.0345, 0.7097, 0.1309], ["Mo", 0.2062, 0.2076, 0.063], ["Te", 0.87, 0.8739, 0.9925], ["Te", 0.8708, 0.877, 0.1307], ["Mo", 0.3717, 0.5417, 0.0642], ["Te", 0.0379, 0.2092, 0.9939], ["Te", 0.0356, 0.2082, 0.1275], ["Mo", 0.5349, 0.875, 0.0632], ["Te", 0.2062, 0.5441, 0.9966], ["Te", 0.2023, 0.5404, 0.1328], ["Mo", 0.5333, 0.372, 0.0631], ["Te", 0.2031, 0.0407, 0.9945], ["Te", 0.2021, 0.0409, 0.133], ["Mo", 0.7047, 0.71, 0.0621], ["Te", 0.3695, 0.3752, 0.9953], ["Te", 0.37, 0.3743, 0.1333], ["Mo", 0.8666, 0.0388, 0.0611], ["Te", 0.5354, 0.709, 0.9946], ["Te", 0.5412, 0.7109, 0.1311], ["Mo", 0.7048, 0.2086, 0.0627], ["Te", 0.3672, 0.8742, 0.9942], ["Te", 0.3698, 0.8746, 0.133], ["Mo", 0.8696, 0.5381, 0.0638], ["Te", 0.5348, 0.2059, 0.9946], ["Te", 0.5365, 0.207, 0.1321], ["Mo", 0.0367, 0.8771, 0.0628], ["Te", 0.7027, 0.5392, 0.9956], ["Te", 0.7018, 0.5403, 0.1302], ["Mo", 0.0345, 0.3776, 0.0628], ["Te", 0.6998, 0.0387, 0.9932], ["Te", 0.7037, 0.0413, 0.1311], ["La", 0.7524, 0.4256, 0.3844], ["N", 0.9926, 0.4071, 0.5802], ["N", 0.4045, 0.671, 0.2488], ["La", 0.0816, 0.4485, 0.874], ["La", 0.2818, 0.4465, 0.2834], ["O", 0.4815, 0.8522, 0.6601], ["O", 0.2677, 0.0009, 0.8181], ["N", 0.7613, 0.883, 0.485], ["N", 0.2161, 0.6472, 0.5382], ["La", 0.7083, 0.9768, 0.8297], ["O", 0.9447, 0.6331, 0.3927], ["N", 0.9278, 0.9996, 0.7026], ["O", 0.1033, 0.8693, 0.4334], ["Al", 0.8906, 0.9712, 0.3496], ["O", 0.4756, 0.9289, 0.5158], ["La", 0.4211, 0.679, 0.7103], ["Al", 0.7017, 0.6918, 0.7496], ["O", 0.9358, 0.0414, 0.8164], ["O", 0.8043, 0.9822, 0.297], ["Al", 0.4575, 0.1824, 0.354], ["Al", 0.2038, 0.9708, 0.2972], ["La", 0.2207, 0.11, 0.4385], ["O", 0.5776, 0.0562, 0.8338], ["O", 0.8543, 0.0477, 0.3972], ["La", 0.9761, 0.5112, 0.5071], ["N", 0.8902, 0.847, 0.5875], ["O", 0.6279, 0.0579, 0.4243], ["O", 0.4789, 0.4073, 0.5755], ["O", 0.2154, 0.723, 0.4121], ["O", 0.3149, 0.9676, 0.5833], ["O", 0.8954, 0.6091, 0.6271], ["La", 0.5967, 0.3857, 0.5039], ["Al", 0.8919, 0.0363, 0.4626], ["O", 0.3576, 0.0034, 0.6917], ["N", 0.2451, 0.3272, 0.3707], ["N", 0.5014, 0.5149, 0.3125], ["La", 0.9962, 0.1933, 0.7489], ["N", 0.5661, 0.1999, 0.5509], ["O", 0.2617, 0.4249, 0.8763], ["N", 0.0474, 0.0721, 0.4878], ["N", 0.796, 0.491, 0.2974], ["La", 0.0099, 0.1047, 0.248], ["O", 0.8503, 0.816, 0.3627], ["La", 0.7089, 0.1536, 0.5016], ["N", 0.4616, 0.7855, 0.3575], ["O", 0.1676, 0.1709, 0.7805], ["N", 0.9014, 0.4435, 0.7204], ["N", 0.2909, 0.1023, 0.3429], ["La", 0.2308, 0.8178, 0.6468], ["La", 0.1965, 0.0231, 0.7279], ["O", 0.2215, 0.2331, 0.2638], ["La", 0.129, 0.0583, 0.8579], ["N", 0.3785, 0.619, 0.4476], ["La", 0.8548, 0.7426, 0.45], ["La", 0.5754, 0.3975, 0.752], ["O", 0.3253, 0.2179, 0.8894], ["La", 0.4427, 0.7344, 0.5811], ["N", 0.7323, 0.675, 0.2472], ["Al", 0.378, 0.3761, 0.8756], ["O", 0.1027, 0.4363, 0.467], ["O", 0.5199, 0.2974, 0.4004], ["O", 0.975, 0.5705, 0.8476], ["La", 0.9209, 0.7225, 0.2952], ["La", 0.5213, 0.013, 0.7405], ["N", 0.2647, 0.4564, 0.5549], ["O", 0.0893, 0.6492, 0.252], ["Al", 0.2891, 0.3158, 0.7585], ["La", 0.1492, 0.7686, 0.8266], ["O", 0.6499, 0.8325, 0.5907], ["O", 0.4017, 0.3837, 0.8067], ["O", 0.6535, 0.146, 0.6601], ["O", 0.0675, 0.9429, 0.2637], ["La", 0.6527, 0.581, 0.6204], ["O", 0.5433, 0.1989, 0.7617], ["O", 0.0105, 0.3571, 0.7987], ["O", 0.7672, 0.5899, 0.5393], ["O", 0.7869, 0.7371, 0.6902], ["O", 0.759, 0.5979, 0.776], ["Al", 0.4341, 0.0469, 0.536], ["O", 0.7505, 0.8217, 0.7879], ["La", 0.4868, 0.2002, 0.638], ["O", 0.8701, 0.308, 0.3589], ["N", 0.8504, 0.2107, 0.8752], ["La", 0.2321, 0.8206, 0.4918], ["O", 0.569, 0.1696, 0.3193], ["O", 0.2046, 0.5569, 0.339], ["La", 0.1153, 0.5199, 0.7376], ["La", 0.0378, 0.2396, 0.5475], ["La", 0.9722, 0.442, 0.2881], ["N", 0.6348, 0.4064, 0.6639], ["La", 0.3118, 0.3891, 0.6469], ["La", 0.8151, 0.377, 0.6412], ["O", 0.0481, 0.0914, 0.3393], ["O", 0.0264, 0.7385, 0.5289], ["O", 0.7758, 0.3627, 0.4743], ["Al", 0.9077, 0.9234, 0.7684], ["La", 0.4813, 0.1668, 0.8534], ["La", 0.6152, 0.4573, 0.2581], ["O", 0.505, 0.8131, 0.7822], ["Al", 0.2142, 0.1955, 0.3294], ["N", 0.6683, 0.3665, 0.8419], ["O", 0.3571, 0.2668, 0.708], ["O", 0.9045, 0.1879, 0.4763], ["O", 0.3267, 0.9706, 0.2587], ["O", 0.0133, 0.8659, 0.7765], ["O", 0.2292, 0.6161, 0.8236], ["La", 0.5584, 0.8445, 0.4443], ["N", 0.5312, 0.5303, 0.8838], ["La", 0.1297, 0.002, 0.5659], ["Al", 0.9241, 0.8783, 0.6582], ["La", 0.9332, 0.661, 0.7157], ["Al", 0.253, 0.5398, 0.4955], ["N", 0.2272, 0.4061, 0.7272], ["Al", 0.1014, 0.7599, 0.39], ["O", 0.3685, 0.3256, 0.4802], ["Al", 0.9068, 0.7041, 0.5738], ["Al", 0.7918, 0.9034, 0.555], ["N", 0.0781, 0.8784, 0.6589], ["La", 0.7894, 0.2993, 0.7951], ["O", 0.8376, 0.0655, 0.5779], ["O", 0.231, 0.6003, 0.6476], ["Al", 0.1631, 0.5218, 0.5882], ["Al", 0.3305, 0.3463, 0.5426], ["O", 0.7588, 0.0961, 0.7551], ["O", 0.0371, 0.3073, 0.2682], ["O", 0.0314, 0.8381, 0.8826], ["O", 0.3238, 0.0451, 0.4913], ["La", 0.5977, 0.7356, 0.2962], ["O", 0.4735, 0.6036, 0.6398], ["O", 0.5399, 0.5979, 0.7464], ["N", 0.2159, 0.2122, 0.5855], ["La", 0.7218, 0.0028, 0.6536], ["La", 0.3104, 0.7715, 0.2899], ["La", 0.7045, 0.0975, 0.3455], ["La", 0.043, 0.2957, 0.3991], ["Al", 0.3108, 0.6566, 0.3904], ["O", 0.68, 0.5496, 0.4317], ["La", 0.7762, 0.5639, 0.8644], ["O", 0.1473, 0.8229, 0.3288], ["O", 0.1535, 0.7335, 0.7371], ["La", 0.4501, 0.4655, 0.4038], ["La", 0.4213, 0.6035, 0.8277], ["H", 0.0875, 0.6544, 0.2152], ["H", 0.4044, 0.6606, 0.2101], ["H", 0.4076, 0.0456, 0.2632], ["H", 0.7611, 0.7306, 0.2152], ["H", 0.0326, 0.8229, 0.9187], ["H", 0.7963, 0.1949, 0.907], ["H", 0.5444, 0.5714, 0.9188], ["H", 0.9121, 0.1811, 0.8846]]}, "structure_after_r2scan": {"lattice_angstrom": [[12.271, 0.0, 0.0], [-6.135, 10.627, 0.0], [0.0, 0.0, 26.123]], "sites_fractional": [["Mo", 0.2382, 0.7237, 0.0687], ["Te", 0.8862, 0.3902, 0.994], ["Te", 0.8885, 0.3893, 0.1387], ["Mo", 0.3702, 0.0391, 0.0677], ["Te", 0.056, 0.7227, 0.0061], ["Te", 0.0535, 0.7248, 0.1289], ["Mo", 0.2365, 0.2218, 0.0667], ["Te", 0.888, 0.8894, 0.9943], ["Te", 0.8874, 0.8905, 0.1378], ["Mo", 0.3733, 0.5421, 0.0679], ["Te", 0.0549, 0.2225, 0.002], ["Te", 0.0546, 0.2246, 0.1263], ["Mo", 0.5534, 0.905, 0.0677], ["Te", 0.2252, 0.5604, 0.9962], ["Te", 0.2188, 0.554, 0.1397], ["Mo", 0.5534, 0.4038, 0.0659], ["Te", 0.2204, 0.0556, 0.9954], ["Te", 0.2204, 0.0565, 0.1401], ["Mo", 0.7373, 0.7226, 0.0665], ["Te", 0.386, 0.3897, 0.9961], ["Te", 0.3882, 0.3889, 0.1391], ["Mo", 0.8711, 0.0408, 0.0655], ["Te", 0.5546, 0.7244, 0.0048], ["Te", 0.5579, 0.7246, 0.1297], ["Mo", 0.7366, 0.2232, 0.0662], ["Te", 0.3866, 0.8889, 0.9959], ["Te", 0.3885, 0.8894, 0.1406], ["Mo", 0.8726, 0.5394, 0.0669], ["Te", 0.5518, 0.2204, 0.0036], ["Te", 0.5542, 0.2231, 0.1298], ["Mo", 0.0545, 0.9068, 0.0672], ["Te", 0.7209, 0.555, 0.9952], ["Te", 0.7209, 0.5547, 0.138], ["Mo", 0.0535, 0.4058, 0.0653], ["Te", 0.7174, 0.0536, 0.9952], ["Te", 0.7221, 0.0577, 0.1386], ["La", 0.7479, 0.424, 0.3857], ["N", 0.9884, 0.3986, 0.581], ["N", 0.399, 0.6764, 0.2421], ["La", 0.0805, 0.4489, 0.8736], ["La", 0.2734, 0.4442, 0.2836], ["O", 0.4773, 0.849, 0.6594], ["O", 0.2718, 0.0026, 0.8175], ["N", 0.7527, 0.8752, 0.4852], ["N", 0.2085, 0.6403, 0.5371], ["La", 0.7013, 0.9673, 0.8291], ["O", 0.9404, 0.6313, 0.3867], ["N", 0.9324, 0.9973, 0.7044], ["O", 0.0952, 0.8646, 0.4304], ["Al", 0.8807, 0.9664, 0.3483], ["O", 0.4684, 0.9236, 0.5154], ["La", 0.4175, 0.6741, 0.7086], ["Al", 0.7017, 0.6898, 0.7487], ["O", 0.9364, 0.0362, 0.8186], ["O", 0.7956, 0.9783, 0.2951], ["Al", 0.4448, 0.168, 0.3452], ["Al", 0.1905, 0.9643, 0.292], ["La", 0.2138, 0.1029, 0.4356], ["O", 0.5665, 0.0436, 0.837], ["O", 0.8386, 0.0361, 0.3964], ["La", 0.9689, 0.5023, 0.5094], ["N", 0.8891, 0.8443, 0.5872], ["O", 0.6175, 0.0528, 0.4236], ["O", 0.4716, 0.4032, 0.5763], ["O", 0.2119, 0.7233, 0.408], ["O", 0.3058, 0.9597, 0.5812], ["O", 0.8997, 0.6053, 0.6244], ["La", 0.5947, 0.3873, 0.507], ["Al", 0.8802, 0.0283, 0.4617], ["O", 0.3552, 0.0027, 0.6903], ["N", 0.2376, 0.3236, 0.3685], ["N", 0.4919, 0.5192, 0.3104], ["La", 0.9936, 0.1869, 0.7513], ["N", 0.5564, 0.1945, 0.5505], ["O", 0.2609, 0.4223, 0.8781], ["N", 0.0403, 0.0699, 0.4823], ["N", 0.7851, 0.4843, 0.2957], ["La", 0.9969, 0.1058, 0.2476], ["O", 0.8392, 0.8108, 0.3609], ["La", 0.6987, 0.1466, 0.5026], ["N", 0.4564, 0.78, 0.3543], ["O", 0.1685, 0.1718, 0.7813], ["N", 0.8998, 0.4408, 0.7203], ["N", 0.2775, 0.0946, 0.3381], ["La", 0.2278, 0.8125, 0.6458], ["La", 0.1938, 0.0218, 0.7265], ["O", 0.2104, 0.2313, 0.2617], ["La", 0.1338, 0.0569, 0.8577], ["N", 0.3702, 0.6158, 0.4458], ["La", 0.8521, 0.7409, 0.4505], ["La", 0.5769, 0.3959, 0.7501], ["O", 0.3284, 0.2202, 0.8937], ["La", 0.4388, 0.7334, 0.579], ["N", 0.7212, 0.6713, 0.2427], ["Al", 0.3792, 0.3768, 0.8767], ["O", 0.0944, 0.4265, 0.4666], ["O", 0.5188, 0.2995, 0.3832], ["O", 0.9807, 0.5741, 0.8505], ["La", 0.9089, 0.7172, 0.2958], ["La", 0.5143, 0.0074, 0.7414], ["N", 0.2598, 0.451, 0.5531], ["O", 0.0861, 0.6404, 0.248], ["Al", 0.292, 0.3156, 0.7594], ["La", 0.1517, 0.7708, 0.8239], ["O", 0.6466, 0.8216, 0.5923], ["O", 0.4044, 0.3781, 0.8083], ["O", 0.6533, 0.1429, 0.6602], ["O", 0.0521, 0.9368, 0.2602], ["La", 0.6469, 0.5837, 0.6206], ["O", 0.5467, 0.1976, 0.7635], ["O", 0.011, 0.3567, 0.7989], ["O", 0.758, 0.589, 0.5406], ["O", 0.786, 0.7368, 0.6895], ["O", 0.7599, 0.5958, 0.7743], ["Al", 0.4253, 0.0416, 0.5348], ["O", 0.7519, 0.8172, 0.7885], ["La", 0.4814, 0.1979, 0.637], ["O", 0.8593, 0.3024, 0.3597], ["N", 0.8521, 0.2127, 0.8754], ["La", 0.2247, 0.8126, 0.4898], ["O", 0.5372, 0.1266, 0.3109], ["O", 0.1977, 0.5556, 0.3366], ["La", 0.1141, 0.5162, 0.737], ["La", 0.0331, 0.2351, 0.545], ["La", 0.9692, 0.446, 0.2923], ["N", 0.6335, 0.4054, 0.6629], ["La", 0.3054, 0.3831, 0.6458], ["La", 0.811, 0.3733, 0.6412], ["O", 0.0373, 0.0895, 0.3384], ["O", 0.0145, 0.731, 0.5247], ["O", 0.7681, 0.3591, 0.4759], ["Al", 0.9094, 0.9194, 0.7703], ["La", 0.4846, 0.1689, 0.8532], ["La", 0.6046, 0.4539, 0.2594], ["O", 0.5082, 0.8101, 0.7816], ["Al", 0.204, 0.1909, 0.3272], ["N", 0.6733, 0.3675, 0.8434], ["O", 0.355, 0.2643, 0.7081], ["O", 0.8919, 0.1792, 0.4755], ["O", 0.3105, 0.9635, 0.2518], ["O", 0.0156, 0.863, 0.7789], ["O", 0.231, 0.6161, 0.8228], ["La", 0.5533, 0.8408, 0.4426], ["N", 0.5318, 0.5325, 0.8858], ["La", 0.1259, 0.9978, 0.5645], ["Al", 0.924, 0.8768, 0.658], ["La", 0.9318, 0.6575, 0.7135], ["Al", 0.2455, 0.5338, 0.4938], ["N", 0.2404, 0.4167, 0.7301], ["Al", 0.0968, 0.7585, 0.3865], ["O", 0.3702, 0.3228, 0.479], ["Al", 0.9022, 0.7001, 0.5728], ["Al", 0.7858, 0.8959, 0.5553], ["N", 0.076, 0.8743, 0.6583], ["La", 0.7896, 0.2974, 0.794], ["O", 0.8314, 0.0575, 0.577], ["O", 0.2277, 0.5954, 0.6461], ["Al", 0.1591, 0.5157, 0.5873], ["Al", 0.3264, 0.3415, 0.541], ["O", 0.7534, 0.0889, 0.7563], ["O", 0.024, 0.3045, 0.2673], ["O", 0.0489, 0.8438, 0.8876], ["O", 0.315, 0.0371, 0.4895], ["La", 0.5906, 0.738, 0.2956], ["O", 0.4651, 0.598, 0.6377], ["O", 0.541, 0.5939, 0.7437], ["N", 0.2117, 0.2061, 0.5833], ["La", 0.7183, 0.9993, 0.6535], ["La", 0.3049, 0.7695, 0.2879], ["La", 0.6938, 0.0916, 0.3443], ["La", 0.032, 0.2826, 0.3989], ["Al", 0.3048, 0.6533, 0.3884], ["O", 0.6748, 0.5446, 0.4324], ["La", 0.7781, 0.565, 0.8625], ["O", 0.1376, 0.8183, 0.3245], ["O", 0.153, 0.7304, 0.7354], ["La", 0.4448, 0.4608, 0.4018], ["La", 0.4162, 0.5972, 0.8242], ["H", 0.0848, 0.6757, 0.215], ["H", 0.4278, 0.641, 0.2128], ["H", 0.3947, 0.0319, 0.2606], ["H", 0.7609, 0.7509, 0.2203], ["H", 0.0466, 0.8094, 0.921], ["H", 0.7928, 0.1918, 0.9058], ["H", 0.5395, 0.5822, 0.9184], ["H", 0.9078, 0.175, 0.8841]]}, "definitions": "The barrier for holes is the channel's valence edge less the insulator's, and that for electrons is the insulator's conduction edge less the channel's. By our own rule, the glass's valence edge passes over one filled level for every 20 anions, which in oxides usually puts it 0.2 to 0.7 eV under the highest, and with nitrogen can put it further. Its conduction edge passes over up to as many empty levels that are spread over fewer than ten atoms.", "notes_on_the_results": {"why_null": "Most of this design's stacks have no gap, so charge can cross their interfaces and pin the line-up. The mean barriers are left null, as are those of each stack with no gap."}, "run_times": ["r²SCAN and HSE06 on the channel in our DFT code, 2 runs (3 to 12 atoms): 17 to 235 s each on 16 vCPUs (AMD EPYC, Intel Xeon).", "melt, quench and vibrations of the glass with PET-MAD, 6 runs (99 atoms): 1,739 to 2,345 s each on 4 vCPUs (AMD EPYC).", "r²SCAN relaxation of the glass in our DFT code, 6 runs (99 atoms): 188 to 431 s each on 16 vCPUs (AMD EPYC).", "levels of the glass in our DFT code, once with HSE06 and twice with dielectric-dependent PBE0, 6 runs (99 atoms): 230 to 363 s each on 16 vCPUs (AMD EPYC).", "melt and quench of the film with PET-MAD, 16 runs (150 atoms): 1,892 to 2,724 s each on 4 vCPUs (AMD EPYC).", "relaxation of the sheet on the film with PET-MAD and D3, 16 runs (186 atoms): 389 to 907 s each on 4 vCPUs (AMD EPYC).", "r²SCAN+rVV10 relaxation of the stack in our DFT code, 16 runs (186 atoms): 154 to 288 s each on 16 vCPUs (AMD EPYC, Intel Xeon)."]}